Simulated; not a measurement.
{"formula": "TbTe3", "space_group": "Cmcm", "property": "relaxed structure and formation energy", "method": {"name": "r²SCAN+rVV10", "program": "our DFT code", "known_error": "On layered crystals in our tests, it missed measured formation enthalpies by 0.08 eV per atom and volumes by 1.9% on average. Its competing phases and elements may have used one too. Put on one zero, their energies agreed within 0.13 meV per atom in nine of ten, but about one magnetic run in fifty ended in another state."}, "notes": ["A learned potential took the relaxation's first steps, and DFT finished it. No distortion of lower symmetry was looked for, except any that an order of spins or orbitals brings, so the crystal may be unstable against one.", "The values with spin–orbit coupling rest on a further run, with no atom moved. All the others leave it out. In our tests on six compounds, our DFT code and VASP differed by 0.01 eV per atom on average in the coupling's effect on the formation energy. The coupling's change in the states at the Fermi level is from a coarse mesh of k-points, which in our tests left it up to 0.06 per eV per atom off.", "The hull is built from a list of measured and predicted phases of these elements, in the same method. Most of those were relaxed by a learned potential and then loosely by DFT, which in a few left the potential's cell as it was.", "The states at the Fermi level are averaged over about 0.1 eV.", "A label such as Te1 counts that element's sites, in the structure's order.", "Our list of phases has no other structure of this formula, so none was compared.", "Tb is calculated as trivalent, with its 4f electrons held in the core, so their moment and levels are left out. Its PAW file is pslibrary's, regenerated with an added f projector that was set by agreement with VASP.", "Its values with spin–orbit coupling are our DFT code's without it, plus the changes that VASP finds in r²SCAN, since our DFT code can't add it with our PAW files that hold 4f electrons in the core."], "values": {"formation_energy_eV_per_atom": -1.098, "energy_above_hull_meV_per_atom": 0, "band_gap_eV": 0.0, "states_at_fermi_level_per_eV_per_atom": 0.2, "unenhanced_sommerfeld_coefficient_mJ_per_K2_per_mol_of_atoms": 0.48, "density_g_per_cm3": 7.51, "volume_Å3_per_atom": 29.96, "magnetic_order_without_4f_moments": "none", "formation_energy_with_spin_orbit_eV_per_atom": -1.087, "band_gap_with_spin_orbit_eV": 0.0, "states_at_fermi_level_with_spin_orbit_per_eV_per_atom": 0.25, "dimensions_of_bonding": 2, "is_polar": false, "nearest_neighbours_Å": {"Te–Te": 3.05, "Tb–Te": 3.19}, "neighbours": {"Tb": "9 Te at 3.19 to 3.31 Å", "Te1": "5 Tb (4 at 3.19 and 1 at 3.20 Å)", "Te2": "4 Te at 3.05 Å and 2 Tb at 3.29 Å", "Te3": "4 Te at 3.05 Å and 2 Tb at 3.31 Å"}, "lowest_mixture_of_other_formulas": [{"formula": "Tb2Te5", "space_group": "Cmcm", "share_of_atoms": 0.875, "formation_energy_eV_per_atom": -1.23, "structure_is_by_analogy": true}, {"formula": "Te", "share_of_atoms": 0.125}], "energy_above_that_mixture_meV_per_atom": -22}, "measured": ["Measured: formation enthalpy -386.7 kJ/mol (powder, 298 K, EMF of concentration cells)."], "structure": {"cell": {"a": 4.275, "b": 25.722, "c": 4.359}, "sites": [["Tb", "4c", 0, 0.17, 0.25], ["Te", "4c", 0, 0.2942, 0.25], ["Te", "4c", 0, 0.5727, 0.25], ["Te", "4c", 0, 0.9271, 0.25]], "relaxed_in": "r²SCAN+rVV10", "before_relaxation": {"source": "a calculated one from the Materials Project", "space_group": "Cmcm", "cell": {"a": 4.337, "b": 26.331, "c": 4.339}, "sites": [["Tb", "4c", 0, 0.1712, 0.25], ["Te", "4c", 0, 0.2932, 0.25], ["Te", "4c", 0, 0.5753, 0.25], ["Te", "4c", 0, 0.9246, 0.25]]}}, "notes_on_the_results": {"notes": ["The strongest bonds, judged by their lengths, form layers, and the shortest contact between those is Te–Te at 4.31 Å.", "The formation energy is relative to hcp Tb (with weak ferromagnetic 5d moments in r²SCAN+rVV10; another order or stacking of that metal may lie slightly lower) and trigonal Te.", "Formation energies here have false steps from one lanthanide to the next. The energy above the hull mostly cancels these steps. These calculations overstate the lanthanides' contraction. In our r²SCAN tests against measured cells, insulators' volumes were typically 2% too large with Pr or Nd and 1 to 2% too small with Dy to Tm, against 0.5% too large with Y, La or Lu.", "No lower state came from starting with parallel spins."]}, "run_times": {"relaxation_and_ground_state": ["The learned potential PET-OMat, first guess at the structure, which DFT may not use (8 atoms): 14 s on 4 vCPUs (AMD EPYC).", "Our DFT code, r²SCAN+rVV10 single point, 4 runs (8 atoms): from 8 s (160 k-points, light settings) to 13 s (160 k-points, spin-polarised, light settings) on 4 vCPUs (AMD EPYC), summing to 45 s.", "Our DFT code, r²SCAN+rVV10 relaxation, 2 runs (8 atoms, 7 steps): 13 s (243 k-points) and 23 s (480 k-points) on 16 vCPUs (AMD EPYC).", "Our DFT code, r²SCAN+rVV10 single point with band energies (8 atoms, 243 k-points, bands at 177 k-points): 11 s on 16 vCPUs (AMD EPYC)."]}}